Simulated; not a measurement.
{"formula": "Na3Sc3CrTe8", "space_group": "R-3m", "property": "Bader charges", "method": {"name": "r²SCAN+rVV10, with Bader's analysis of the density", "program": "our DFT code", "known_error": "In our tests on over 100 crystals, our DFT code's and VASP's mean charges of an element differed by 0.01 e in the median, and by about 0.3 e at most, in perchlorates, where our DFT code's match a calculation with all the electrons."}, "notes": ["Sites are numbered by element in the order of the structure's list, and are given only where an element's atoms differ by 0.05 e or more.", "A Bader charge is not an oxidation state: in a salt it's usually smaller, and in an alloy it also counts how the atoms share the space.", "Our own script averages the atoms' charges, and gives any maximum of the density on a bond between two like atoms of a non-metal or metalloid to those atoms.", "Electrons between the atoms, as in an electride, count as an atom's unless the density has a maximum there.", "The values leave out spin–orbit coupling.", "The remaining notes are on the crystal's structure and ground state.", "r²SCAN+rVV10 can give a metal moments that are too large, or that the real one lacks, and can choose the wrong order."], "values": {"mean_charges_e": {"Na": 0.85, "Sc": 1.69, "Cr": 1.05, "Te": -1.08}, "charges_of_unlike_sites_e": {"Te1": -1.21, "Te2": -1.04}, "mean_basin_volumes_Å3": {"Na": 10.0, "Sc": 11.6, "Cr": 12.7, "Te": 44.8}}, "structure": {"cell": {"a": 8.145, "c": 22.911}, "sites": [["Na", "9d", 0.5, 0, 0.5], ["Sc", "9e", 0.5, 0, 0], ["Cr", "3a", 0, 0, 0], ["Te", "6c", 0, 0, 0.2588], ["Te", "18h", 0.1607, 0.8393, 0.072]], "relaxed_in": "r²SCAN+rVV10", "starting_structure": "a calculated one from the Alexandria database"}, "ground_state": {"method": "r²SCAN+rVV10", "program": "our DFT code", "energy_above_hull_meV_per_atom": 44, "magnetic_order": "ferromagnetic"}, "notes_on_the_results": {"notes": ["The remaining notes are on the crystal's structure and ground state.", "The ground state's Fermi level lies about 0.6 eV below a gap of about 0.4 eV, with 1 hole between them for every 15 atoms."]}, "run_times": {"this_property": ["Our DFT code, r²SCAN+rVV10 single point with Bader charges (15 atoms, 6×6×6 k-mesh, spin-polarised): 72 s on 16 vCPUs (Intel Xeon)."]}}